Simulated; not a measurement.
{"formula": "SrBi2SnS6", "space_group": "R3", "property": "refractive index and optical absorption", "method": {"name": "r²SCAN with spin–orbit coupling, by independent particles, with the shift that would give HSE06's gap without the coupling, and without excitons, local fields or phonons", "program": "dft", "known_error": "In our tests it missed 15 measured gaps of compounds of Tl, Pb or Bi by 0.4 eV on average, mostly too low, and eight refractive indices were 4% too high."}, "notes": ["Each transition is smeared by 0.1 eV, which limits how well an onset is placed.", "The remaining notes are on the crystal's structure and ground state.", "Without spin–orbit coupling, the gap in r²SCAN+rVV10 of a compound of Pb, Bi or Po can be far wider than the real one, as it is in PbTe and Bi₂Te₃.", "With spin–orbit coupling a gap in r²SCAN+rVV10 is usually too narrow, so it needn't be nearer the real one than the gap without."], "caution": "Some of these results are doubtful; see the notes after them.", "structure": {"cell": {"a": 7.027, "c": 18.532}, "sites": [["Sr", "3a", 0, 0, 0], ["Bi", "3a", 0, 0, 0.2047], ["Bi", "3a", 0, 0, 0.7132], ["Sn", "3a", 0, 0, 0.5136], ["S", "9b", 0.0382, 0.3371, 0.1102], ["S", "9b", 0.0629, 0.6836, 0.272]], "relaxed_in": "r²SCAN+rVV10", "starting_structure": "a calculated one from the Alexandria database"}, "values": {"refractive_index_at_long_wavelengths": 3.07, "electronic_permittivity": 9.41, "refractive_index_at_589_nm": 3.82, "refractive_index_at_589_nm_by_polarisation": {"across c": 3.83, "along c": 3.8}, "birefringence_at_long_wavelengths": 0.065, "birefringence_at_589_nm": 0.032, "abbe_number": null, "onset_of_direct_absorption_at_1_per_μm_eV": 1.56, "onset_above_band_gap_eV": 0.13, "onset_of_direct_absorption_at_10_per_μm_eV": 1.99, "direct_absorption_at_589_nm_per_μm": 14, "efficiency_of_an_ideal_solar_cell_0.5_μm_thick_by_direct_absorption_percent": 27.1}, "ground_state": {"method": "r²SCAN+rVV10", "program": "dft", "energy_above_hull_meV_per_atom": 90, "magnetic_order": "none"}, "notes_on_the_results": {"notes": ["Every transition is moved up by 0.41 eV, which without the coupling would make the least direct gap 2.13 eV, as in HSE06. The coupling narrows r²SCAN's least direct gap by 0.57 eV, to 1.15 eV, which the shift makes 1.56 eV. It narrows r²SCAN's band gap by 0.30 eV, and the same change turns the 1.73 eV in HSE06 into 1.44 eV.", "The absorption at 589 nm is rough: near that height above the edge, a sum on this k-mesh without the coupling is up to 70% off the converged absorption. The absorption that is given below without the coupling is the converged one.", "Up to 9 eV, the mean ε₂, smoothed by 0.1 eV, has peaks of 11 at 3.3 eV and 9.6 at 4.0 eV.", "Light of 589 nm lies above the direct gap, so the index there is the real part of a complex one, which we haven't tested and which can change fast with the wavelength. The mean index doesn't rise from 656 nm to 486, where it is 3.82 and 3.65, so it has no Abbe number.", "Sunlight (AM1.5G) offers 31.4 mA/cm² above the band gap of 1.44 eV, of which a film 500 nm thick on a mirror, with no reflection at its front, absorbs 26.0 by direct transitions. With only the radiative loss of a perfect absorber with that gap, a film's efficiency would be 27.1%.", "Without the coupling, by the same functional and shift, absorption would reach 1 per μm at 2.13 eV, which is 0.40 eV above its band gap of 1.73 eV; the index at 589 nm would be 3.54; a film's efficiency would be 15.3%.", "HSE06's own gap with the coupling is 1.31 eV, where this spectrum takes 1.44."]}, "run_times": {"this_property": ["r²SCAN single point, 2 runs (10 atoms): 9 s (50 k-points) and 17 s (162 k-points) on 4 vCPUs (AMD EPYC).", "r²SCAN single point with band energies, 3 runs (10 atoms, 50 k-points): from 12 s (bands at 15 k-points) to 20 s (bands at 41 k-points) on 4 vCPUs (AMD EPYC), summing to 50 s.", "HSE06 single point with band energies (10 atoms, 4×4×4 k-mesh, bands at 2 k-points): 37 s on 16 vCPUs (AMD EPYC).", "r²SCAN+SOC single point with band energies (10 atoms, 50 k-points, with a search for the band edges over many further k-points): 15 s on 16 vCPUs (AMD EPYC).", "r²SCAN+SOC single point with independent-particle optics (10 atoms, 98 k-points, 2,646-point k-mesh for the optics, 106 empty bands): 41 min on 16 vCPUs (AMD EPYC).", "r²SCAN single point with independent-particle optics (10 atoms, 98 k-points, 2,646-point k-mesh for the optics, 53 empty bands): 3.4 min on 16 vCPUs (AMD EPYC).", "r²SCAN single point with independent-particle optics (10 atoms, 4×4×4 k-mesh, 53 empty bands, k·p interpolation between the k-points): 8.8 min on 4 vCPUs (AMD EPYC).", "Together these used 13 vCPU-hours."]}}